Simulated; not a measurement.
{"material": "amorphous Mg₀.₉P₀.₁O₁.₁₅ on Si", "family": "amorphous insulators on silicon, germanium and other cubic channels", "design": {"channel": "Si", "host": "Mg", "guest": "P", "share": 0.1, "nitrogen": 0}, "what": "one periodic stack of amorphous Mg₀.₉P₀.₁O₁.₁₅ and Si(001), with two interfaces", "formula": "Mg59O90P6Si88", "method": "A stack is periodic, with two abrupt interfaces on Si(001), and has no native oxide, interlayer, hydrogen or fixed charge. The insulator has just enough extra anions to take the electrons of the faces' cut bonds. The insulator was melted and quenched between the faces by the learned potential PET-MAD, with every mass set to 25 u, under restraints that keep the channel whole, its back bonds free of anions, the anions apart and the film unpolarised. Then r²SCAN relaxed it for up to about eight steps at one k-point, with the channel's inner planes held, and lined up the two sides by the potentials at their atoms. The insulator's edges are medians over 6 cells of the glass alone, which PET-MAD quenched and r²SCAN relaxed. They are from PBE0 with 1/ε∞ of exact exchange, in one snapshot of PET-MAD's zero-point and 300 K vibrations. The channel's edges are HSE06's at r²SCAN's lattice, with the valence edge raised as spin–orbit coupling raises r²SCAN's. The code is our DFT code, but for the channel's lattice and spin–orbit shift and the glass's ε∞, which are VASP's.", "check_against_measurements": {"summary": "This method failed its check, against internal photoemission from one group on 12 channels and photoemission from seven groups on silicon. Between channels, a change in the insulator's conduction edge over the channel's valence edge was 0.68 eV off (root mean square), where 0.5 was allowed and predicting no change gives 0.70. A change of insulator was 0.69 eV off for electrons, against 0.64, and 0.87 for holes, against 0.92. Without silica, both were about twice as far off as predicting no change. Against internal photoemission, the conduction edges of insulators other than silica lay 0.5 eV too low on silicon, on average, and 0.5 eV too high on germanium. Barriers for holes were 0.7 eV too high on average, and Al₂O₃'s and HfO₂'s on silicon 0.9 to 2.3 eV too high. Nine of the alloy channels weren't compared, SiGe among them. The channel's gap, which the barrier for electrons subtracts, is unchecked, as are the density, the permittivity and the bonds.", "properties": {}}, "caveats": ["The potential feels no long-range field, and it sets where the ions near the interface end up, and so the interface's dipole. Melting eight pairs again in r²SCAN moved their mean barriers by up to 0.7 eV, and the standard errors leave that out.", "A stack has a gap if r²SCAN gives it over 0.3 eV at its one k-point. The others are averaged in, and the mean is unsound if they are the majority.", "By our own rule, a cell is partly crystallised if its cations' strongest Bragg peak is over half a perfect crystal's. Glassy ones have 0.15 to 0.4 of it, and some lie between.", "The hybrid's gaps of these glasses can miss those of real films by about 2 eV either way. Silica's is 9.9 eV against a measured 8.9 (Afanas'ev and Stesmans, 2000)."], "against_photoemission": "This very pair wasn't compared. In the check's MgO on Si, the insulator's conduction edge over the channel's valence edge is 0.80 eV below one group's measured value, and the barrier for holes is 0.31 eV above what follows from that group's gap of the insulator. This design may miss by another amount.", "this_stack": {"electron_barrier_ev": 2.634, "hole_barrier_ev": 2.526, "r2scan_gap_at_one_k_point_ev": 0.079}, "mean_of_all_stacks": {"electron_barrier_ev": 1.872, "hole_barrier_ev": 3.289, "percent_with_a_gap": 60.0}, "partly_crystallised": false, "strongest_bragg_peak_of_the_cations": 0.16, "mean_atom_of_the_channel_faces": {"bonds_to_insulator_anions": 2.062, "bonds_to_insulator_cations": 0.125, "bonds_along_the_face": 0.0, "share_with_under_four_bonds": 0.0}, "largest_force_left_ev_angstrom": 0.141, "quench_ps": 13.8, "structure_from_learned_potential": {"lattice_angstrom": [[10.88, 0.0, 0.0], [0.0, 10.88, 0.0], [0.0, 0.0, 31.364]], "sites_fractional": [["Si", 0.9785, 0.9943, 0.4381], ["Si", 0.2702, 0.2621, 0.4391], ["Si", 0.0128, 0.5234, 0.427], ["Si", 0.2249, 0.7243, 0.4312], ["Si", 0.5208, 0.0332, 0.4309], ["Si", 0.7394, 0.2345, 0.434], ["Si", 0.4841, 0.4759, 0.4352], ["Si", 0.7726, 0.7738, 0.4343], ["Si", 0.1307, 0.3731, 0.3921], ["Si", 0.3745, 0.1337, 0.3893], ["Si", 0.1241, 0.8826, 0.3932], ["Si", 0.3758, 0.62, 0.3913], ["Si", 0.6293, 0.3767, 0.3913], ["Si", 0.8765, 0.1266, 0.3897], ["Si", 0.6247, 0.8781, 0.3917], ["Si", 0.8741, 0.6358, 0.387], ["Si", 0.0038, 0.2515, 0.3479], ["Si", 0.2504, 0.0025, 0.3482], ["Si", 0.0036, 0.7589, 0.3462], ["Si", 0.2511, 0.4976, 0.3469], ["Si", 0.5032, 0.2543, 0.3465], ["Si", 0.7508, 0.9998, 0.3469], ["Si", 0.5006, 0.7497, 0.3486], ["Si", 0.7498, 0.503, 0.3472], ["Si", 0.125, 0.125, 0.3035], ["Si", 0.375, 0.375, 0.3035], ["Si", 0.125, 0.625, 0.3035], ["Si", 0.375, 0.875, 0.3035], ["Si", 0.625, 0.125, 0.3035], ["Si", 0.875, 0.375, 0.3035], ["Si", 0.625, 0.625, 0.3035], ["Si", 0.875, 0.875, 0.3035], ["Si", 0.0, 0.0, 0.2602], ["Si", 0.25, 0.25, 0.2602], ["Si", 0.0, 0.5, 0.2602], ["Si", 0.25, 0.75, 0.2602], ["Si", 0.5, 0.0, 0.2602], ["Si", 0.75, 0.25, 0.2602], ["Si", 0.5, 0.5, 0.2602], ["Si", 0.75, 0.75, 0.2602], ["Si", 0.125, 0.375, 0.2168], ["Si", 0.375, 0.125, 0.2168], ["Si", 0.125, 0.875, 0.2168], ["Si", 0.375, 0.625, 0.2168], ["Si", 0.625, 0.375, 0.2168], ["Si", 0.875, 0.125, 0.2168], ["Si", 0.625, 0.875, 0.2168], ["Si", 0.875, 0.625, 0.2168], ["Si", 0.0, 0.25, 0.1734], ["Si", 0.25, 0.0, 0.1734], ["Si", 0.0, 0.75, 0.1734], ["Si", 0.25, 0.5, 0.1734], ["Si", 0.5, 0.25, 0.1734], ["Si", 0.75, 0.0, 0.1734], ["Si", 0.5, 0.75, 0.1734], ["Si", 0.75, 0.5, 0.1734], ["Si", 0.125, 0.125, 0.1301], ["Si", 0.375, 0.375, 0.1301], ["Si", 0.125, 0.625, 0.1301], ["Si", 0.375, 0.875, 0.1301], ["Si", 0.625, 0.125, 0.1301], ["Si", 0.875, 0.375, 0.1301], ["Si", 0.625, 0.625, 0.1301], ["Si", 0.875, 0.875, 0.1301], ["Si", 0.0043, 0.001, 0.0828], ["Si", 0.2495, 0.2503, 0.0851], ["Si", 0.0001, 0.4995, 0.0866], ["Si", 0.2533, 0.7527, 0.0869], ["Si", 0.5048, 0.9932, 0.0876], ["Si", 0.7475, 0.2539, 0.086], ["Si", 0.5035, 0.4911, 0.085], ["Si", 0.7472, 0.7535, 0.0862], ["Si", 0.1161, 0.3713, 0.0405], ["Si", 0.3905, 0.1264, 0.0464], ["Si", 0.152, 0.8864, 0.0393], ["Si", 0.3659, 0.613, 0.0455], ["Si", 0.6412, 0.3834, 0.0371], ["Si", 0.8684, 0.131, 0.0413], ["Si", 0.6116, 0.8624, 0.0401], ["Si", 0.8824, 0.6355, 0.0451], ["Si", 0.9603, 0.2859, 0.9954], ["Si", 0.2764, 0.0321, 0.9928], ["Si", 0.0364, 0.7386, 0.0042], ["Si", 0.2226, 0.5163, 0.9989], ["Si", 0.5321, 0.2252, 0.0011], ["Si", 0.7259, 0.0082, 0.0019], ["Si", 0.504, 0.6975, 0.9976], ["Si", 0.7625, 0.5386, 0.9925], ["Mg", 0.8435, 0.0208, 0.6863], ["O", 0.6641, 0.847, 0.6063], ["O", 0.1138, 0.6278, 0.4423], ["O", 0.1137, 0.2784, 0.6526], ["Mg", 0.2479, 0.3657, 0.758], ["Mg", 0.0602, 0.2367, 0.8837], ["O", 0.7389, 0.6352, 0.8404], ["O", 0.2362, 0.9221, 0.5411], ["O", 0.4642, 0.4356, 0.8809], ["O", 0.8356, 0.4062, 0.6438], ["O", 0.8703, 0.4036, 0.9764], ["O", 0.2804, 0.462, 0.9551], ["Mg", 0.8385, 0.787, 0.9346], ["O", 0.0548, 0.0042, 0.8997], ["O", 0.1998, 0.1523, 0.9807], ["P", 0.1876, 0.5314, 0.5709], ["O", 0.5099, 0.8892, 0.5488], ["O", 0.3411, 0.0832, 0.6659], ["Mg", 0.0917, 0.8257, 0.9085], ["P", 0.8855, 0.5269, 0.6636], ["O", 0.7532, 0.1712, 0.7337], ["Mg", 0.0856, 0.5467, 0.8524], ["P", 0.5233, 0.2493, 0.5874], ["O", 0.0118, 0.6764, 0.8886], ["Mg", 0.5093, 0.0676, 0.9258], ["O", 0.5749, 0.672, 0.5624], ["Mg", 0.9274, 0.6409, 0.5715], ["O", 0.1628, 0.8827, 0.6398], ["O", 0.6085, 0.343, 0.6108], ["O", 0.8317, 0.7478, 0.7523], ["Mg", 0.7064, 0.0084, 0.874], ["Mg", 0.6406, 0.4491, 0.667], ["O", 0.9213, 0.8525, 0.6633], ["O", 0.5615, 0.1551, 0.8712], ["Mg", 0.9463, 0.0078, 0.8465], ["O", 0.9709, 0.0536, 0.73], ["Mg", 0.4061, 0.8299, 0.912], ["Mg", 0.1341, 0.7749, 0.5256], ["O", 0.7882, 0.0598, 0.8164], ["O", 0.4707, 0.0008, 0.4777], ["O", 0.9865, 0.2276, 0.9484], ["O", 0.8172, 0.149, 0.8947], ["Mg", 0.3143, 0.3611, 0.8569], ["O", 0.3776, 0.8079, 0.7044], ["Mg", 0.3951, 0.6689, 0.6631], ["O", 0.9323, 0.47, 0.4635], ["Mg", 0.2733, 0.8356, 0.5955], ["Mg", 0.3759, 0.8791, 0.5071], ["O", 0.2339, 0.078, 0.7321], ["O", 0.5853, 0.867, 0.7867], ["Mg", 0.5181, 0.897, 0.7254], ["Mg", 0.9774, 0.5493, 0.9309], ["Mg", 0.2608, 0.689, 0.7363], ["O", 0.3245, 0.2731, 0.8044], ["Mg", 0.5642, 0.3123, 0.9016], ["O", 0.8044, 0.3296, 0.7879], ["O", 0.7987, 0.2659, 0.4787], ["Mg", 0.9055, 0.7323, 0.8387], ["O", 0.7553, 0.0198, 0.5351], ["Mg", 0.6661, 0.599, 0.5163], ["Mg", 0.4348, 0.8606, 0.8226], ["O", 0.0941, 0.2779, 0.7567], ["O", 0.7992, 0.5267, 0.5494], ["O", 0.3909, 0.2609, 0.6011], ["Mg", 0.9738, 0.6269, 0.7507], ["Mg", 0.1574, 0.0785, 0.5251], ["O", 0.2139, 0.6776, 0.5709], ["Mg", 0.3725, 0.5722, 0.9059], ["Mg", 0.6425, 0.7678, 0.8705], ["O", 0.281, 0.4748, 0.5393], ["O", 0.2389, 0.2292, 0.8921], ["O", 0.2679, 0.7693, 0.4773], ["Mg", 0.868, 0.1517, 0.519], ["Mg", 0.0762, 0.738, 0.6668], ["P", 0.6977, 0.281, 0.7574], ["O", 0.3533, 0.2742, 0.7131], ["O", 0.2222, 0.6186, 0.6713], ["O", 0.7677, 0.6004, 0.6729], ["O", 0.1086, 0.6123, 0.9822], ["Mg", 0.1939, 0.861, 0.8226], ["O", 0.5067, 0.5481, 0.6816], ["Mg", 0.4836, 0.4892, 0.7387], ["Mg", 0.78, 0.778, 0.6908], ["P", 0.5508, 0.7947, 0.5837], ["O", 0.6916, 0.9298, 0.7065], ["Mg", 0.6748, 0.6979, 0.783], ["Mg", 0.1536, 0.4647, 0.6522], ["O", 0.4273, 0.7043, 0.9535], ["Mg", 0.9837, 0.2183, 0.6102], ["Mg", 0.2846, 0.28, 0.9487], ["Mg", 0.009, 0.9502, 0.6152], ["O", 0.9962, 0.8123, 0.9619], ["O", 0.4387, 0.7818, 0.6141], ["O", 0.2281, 0.1958, 0.4816], ["O", 0.3129, 0.526, 0.7574], ["Mg", 0.2359, 0.0388, 0.8885], ["O", 0.7925, 0.9514, 0.9604], ["O", 0.5474, 0.5681, 0.7894], ["O", 0.3792, 0.3689, 0.4516], ["O", 0.0927, 0.7578, 0.7297], ["O", 0.8061, 0.8544, 0.8774], ["O", 0.8142, 0.6084, 0.9484], ["O", 0.0027, 0.0477, 0.4861], ["Mg", 0.578, 0.0568, 0.5272], ["O", 0.9796, 0.4135, 0.8844], ["O", 0.109, 0.1096, 0.5844], ["O", 0.7337, 0.7363, 0.4823], ["O", 0.0165, 0.8686, 0.8142], ["O", 0.8757, 0.8827, 0.4487], ["O", 0.9672, 0.5063, 0.7023], ["O", 0.6207, 0.1077, 0.9817], ["O", 0.97, 0.5721, 0.8078], ["Mg", 0.8447, 0.3215, 0.9148], ["Mg", 0.7077, 0.9968, 0.7662], ["O", 0.3528, 0.9901, 0.9488], ["Mg", 0.1934, 0.1497, 0.7965], ["O", 0.5312, 0.2736, 0.5383], ["O", 0.9696, 0.5961, 0.6313], ["O", 0.7155, 0.3821, 0.8738], ["Mg", 0.2423, 0.1797, 0.6215], ["O", 0.6233, 0.6103, 0.9899], ["P", 0.3567, 0.1348, 0.712], ["O", 0.2506, 0.8489, 0.8833], ["Mg", 0.9791, 0.8793, 0.7524], ["Mg", 0.7232, 0.2198, 0.841], ["Mg", 0.9238, 0.059, 0.9363], ["O", 0.5779, 0.1186, 0.5912], ["O", 0.5998, 0.2377, 0.7896], ["O", 0.555, 0.9172, 0.893], ["O", 0.9668, 0.8057, 0.5501], ["O", 0.5358, 0.514, 0.4818], ["O", 0.3103, 0.7652, 0.7927], ["O", 0.058, 0.5341, 0.5455], ["O", 0.6301, 0.1315, 0.4427], ["Mg", 0.088, 0.1821, 0.7067], ["Mg", 0.7695, 0.3833, 0.5849], ["O", 0.464, 0.0745, 0.7354], ["O", 0.0386, 0.1541, 0.8287], ["O", 0.2563, 0.5306, 0.8566], ["Mg", 0.7285, 0.0157, 0.599], ["Mg", 0.9405, 0.1907, 0.777], ["Mg", 0.8436, 0.4723, 0.8356], ["Mg", 0.3695, 0.6067, 0.8124], ["Mg", 0.9288, 0.423, 0.5205], ["Mg", 0.419, 0.4004, 0.516], ["O", 0.3158, 0.0202, 0.8263], ["O", 0.4702, 0.2519, 0.9535], ["O", 0.8735, 0.0804, 0.6278], ["O", 0.4756, 0.6939, 0.865], ["Mg", 0.4515, 0.1522, 0.8159], ["O", 0.8994, 0.2836, 0.5598], ["Mg", 0.8357, 0.8701, 0.5154], ["Mg", 0.251, 0.9247, 0.6909], ["Mg", 0.5908, 0.5259, 0.8487], ["O", 0.6464, 0.3774, 0.7268]]}, "structure_after_r2scan": {"lattice_angstrom": [[10.88, 0.0, 0.0], [0.0, 10.88, 0.0], [0.0, 0.0, 31.364]], "sites_fractional": [["Si", 0.9741, 0.9882, 0.4395], ["Si", 0.2664, 0.2553, 0.4404], ["Si", 0.0121, 0.5219, 0.4284], ["Si", 0.2251, 0.7195, 0.4317], ["Si", 0.5213, 0.0308, 0.4328], ["Si", 0.74, 0.2309, 0.4355], ["Si", 0.4799, 0.4697, 0.437], ["Si", 0.7674, 0.7702, 0.4337], ["Si", 0.1293, 0.3694, 0.3926], ["Si", 0.3734, 0.1294, 0.39], ["Si", 0.1227, 0.8797, 0.3941], ["Si", 0.376, 0.6158, 0.3919], ["Si", 0.6288, 0.3746, 0.3928], ["Si", 0.8767, 0.1239, 0.3905], ["Si", 0.6222, 0.8767, 0.391], ["Si", 0.8724, 0.6337, 0.3868], ["Si", 0.0022, 0.2499, 0.3482], ["Si", 0.2488, 0.0, 0.3486], ["Si", 0.0026, 0.7573, 0.347], ["Si", 0.2499, 0.4951, 0.3478], ["Si", 0.502, 0.2528, 0.3478], ["Si", 0.7503, 0.9992, 0.3474], ["Si", 0.4984, 0.7473, 0.3486], ["Si", 0.7485, 0.5006, 0.3476], ["Si", 0.125, 0.125, 0.3035], ["Si", 0.375, 0.375, 0.3035], ["Si", 0.125, 0.625, 0.3035], ["Si", 0.375, 0.875, 0.3035], ["Si", 0.625, 0.125, 0.3035], ["Si", 0.875, 0.375, 0.3035], ["Si", 0.625, 0.625, 0.3035], ["Si", 0.875, 0.875, 0.3035], ["Si", 0.0, 0.0, 0.2602], ["Si", 0.25, 0.25, 0.2602], ["Si", 0.0, 0.5, 0.2602], ["Si", 0.25, 0.75, 0.2602], ["Si", 0.5, 0.0, 0.2602], ["Si", 0.75, 0.25, 0.2602], ["Si", 0.5, 0.5, 0.2602], ["Si", 0.75, 0.75, 0.2602], ["Si", 0.125, 0.375, 0.2168], ["Si", 0.375, 0.125, 0.2168], ["Si", 0.125, 0.875, 0.2168], ["Si", 0.375, 0.625, 0.2168], ["Si", 0.625, 0.375, 0.2168], ["Si", 0.875, 0.125, 0.2168], ["Si", 0.625, 0.875, 0.2168], ["Si", 0.875, 0.625, 0.2168], ["Si", 0.0, 0.25, 0.1734], ["Si", 0.25, 0.0, 0.1734], ["Si", 0.0, 0.75, 0.1734], ["Si", 0.25, 0.5, 0.1734], ["Si", 0.5, 0.25, 0.1734], ["Si", 0.75, 0.0, 0.1734], ["Si", 0.5, 0.75, 0.1734], ["Si", 0.75, 0.5, 0.1734], ["Si", 0.125, 0.125, 0.1301], ["Si", 0.375, 0.375, 0.1301], ["Si", 0.125, 0.625, 0.1301], ["Si", 0.375, 0.875, 0.1301], ["Si", 0.625, 0.125, 0.1301], ["Si", 0.875, 0.375, 0.1301], ["Si", 0.625, 0.625, 0.1301], ["Si", 0.875, 0.875, 0.1301], ["Si", 0.0034, 0.001, 0.0835], ["Si", 0.248, 0.2506, 0.0858], ["Si", 0.9997, 0.4995, 0.0873], ["Si", 0.2516, 0.7539, 0.0872], ["Si", 0.5044, 0.9931, 0.088], ["Si", 0.7475, 0.2529, 0.0864], ["Si", 0.5022, 0.4919, 0.0857], ["Si", 0.7463, 0.7534, 0.0868], ["Si", 0.113, 0.3695, 0.0411], ["Si", 0.3867, 0.1254, 0.0477], ["Si", 0.1478, 0.8869, 0.0398], ["Si", 0.363, 0.6128, 0.0466], ["Si", 0.6383, 0.3824, 0.0386], ["Si", 0.8665, 0.1281, 0.0418], ["Si", 0.6091, 0.8599, 0.0408], ["Si", 0.8795, 0.6335, 0.0465], ["Si", 0.9558, 0.2852, 0.9963], ["Si", 0.2692, 0.034, 0.9949], ["Si", 0.0303, 0.7381, 0.0059], ["Si", 0.2185, 0.5166, 0.0004], ["Si", 0.5271, 0.2245, 0.0031], ["Si", 0.721, 0.0071, 0.0032], ["Si", 0.5015, 0.6955, 0.9989], ["Si", 0.7595, 0.5357, 0.9946], ["Mg", 0.8237, 0.0301, 0.6911], ["O", 0.6439, 0.8467, 0.6136], ["O", 0.113, 0.6249, 0.4444], ["O", 0.1021, 0.2737, 0.6543], ["Mg", 0.2364, 0.3622, 0.7593], ["Mg", 0.0526, 0.2411, 0.8847], ["O", 0.7274, 0.6374, 0.841], ["O", 0.2254, 0.9121, 0.5417], ["O", 0.4543, 0.4373, 0.8827], ["O", 0.8182, 0.4077, 0.6434], ["O", 0.862, 0.4021, 0.9787], ["O", 0.2739, 0.463, 0.9563], ["Mg", 0.8287, 0.7861, 0.9342], ["O", 0.043, 0.0019, 0.9012], ["O", 0.1924, 0.1565, 0.9852], ["P", 0.1785, 0.5157, 0.5696], ["O", 0.5017, 0.887, 0.5518], ["O", 0.3328, 0.0758, 0.6682], ["Mg", 0.0822, 0.8258, 0.9103], ["P", 0.8704, 0.5296, 0.6617], ["O", 0.7389, 0.1683, 0.7354], ["Mg", 0.0747, 0.5474, 0.8526], ["P", 0.5138, 0.2379, 0.5885], ["O", 0.0015, 0.6782, 0.8892], ["Mg", 0.4974, 0.0705, 0.927], ["O", 0.5804, 0.6741, 0.5643], ["Mg", 0.9237, 0.6188, 0.5662], ["O", 0.1524, 0.8744, 0.6408], ["O", 0.5936, 0.3391, 0.6099], ["O", 0.8186, 0.7434, 0.7531], ["Mg", 0.6964, 0.0127, 0.877], ["Mg", 0.6293, 0.4459, 0.667], ["O", 0.9113, 0.8549, 0.6676], ["O", 0.5475, 0.1577, 0.8726], ["Mg", 0.9342, 0.0046, 0.8471], ["O", 0.9568, 0.0538, 0.7331], ["Mg", 0.3993, 0.8301, 0.9133], ["Mg", 0.1258, 0.7684, 0.5216], ["O", 0.7749, 0.063, 0.8191], ["O", 0.4704, 0.995, 0.4791], ["O", 0.9813, 0.2302, 0.9488], ["O", 0.8006, 0.1537, 0.8982], ["Mg", 0.3057, 0.36, 0.8585], ["O", 0.3686, 0.8001, 0.7056], ["Mg", 0.3827, 0.6609, 0.6638], ["O", 0.928, 0.4675, 0.4636], ["Mg", 0.2542, 0.818, 0.5952], ["Mg", 0.3709, 0.877, 0.5091], ["O", 0.219, 0.0715, 0.7333], ["O", 0.5748, 0.8627, 0.7917], ["Mg", 0.5053, 0.8932, 0.7279], ["Mg", 0.9704, 0.5512, 0.9313], ["Mg", 0.2479, 0.6852, 0.7374], ["O", 0.3104, 0.2708, 0.8063], ["Mg", 0.5554, 0.3146, 0.9031], ["O", 0.7916, 0.3287, 0.789], ["O", 0.8019, 0.2592, 0.4804], ["Mg", 0.8944, 0.7328, 0.8383], ["O", 0.748, 0.0057, 0.5379], ["Mg", 0.6572, 0.5938, 0.5167], ["Mg", 0.4172, 0.857, 0.8235], ["O", 0.0817, 0.2764, 0.7585], ["O", 0.7885, 0.5104, 0.5465], ["O", 0.3802, 0.2477, 0.6008], ["Mg", 0.959, 0.6221, 0.7505], ["Mg", 0.1493, 0.0712, 0.5278], ["O", 0.1916, 0.6626, 0.5678], ["Mg", 0.3617, 0.5743, 0.9064], ["Mg", 0.631, 0.7772, 0.867], ["O", 0.2779, 0.4632, 0.5397], ["O", 0.2304, 0.2283, 0.8945], ["O", 0.2715, 0.7649, 0.4772], ["Mg", 0.8603, 0.1358, 0.5211], ["Mg", 0.0611, 0.7329, 0.6676], ["P", 0.6848, 0.2798, 0.7585], ["O", 0.3397, 0.2671, 0.7152], ["O", 0.2079, 0.6143, 0.6699], ["O", 0.7548, 0.6027, 0.6734], ["O", 0.1055, 0.6136, 0.9847], ["Mg", 0.1793, 0.8582, 0.8239], ["O", 0.4941, 0.5412, 0.6824], ["Mg", 0.4731, 0.4854, 0.7396], ["Mg", 0.7659, 0.7799, 0.6916], ["P", 0.5408, 0.7913, 0.5865], ["O", 0.6776, 0.9288, 0.7106], ["Mg", 0.6633, 0.6928, 0.783], ["Mg", 0.1364, 0.4594, 0.6538], ["O", 0.4233, 0.7042, 0.9553], ["Mg", 0.9729, 0.2155, 0.6114], ["Mg", 0.2768, 0.2806, 0.9506], ["Mg", 0.0015, 0.9582, 0.6237], ["O", 0.9861, 0.8081, 0.9636], ["O", 0.4221, 0.7668, 0.6128], ["O", 0.2254, 0.1902, 0.4834], ["O", 0.3015, 0.5224, 0.7579], ["Mg", 0.2238, 0.038, 0.8889], ["O", 0.786, 0.9509, 0.9615], ["O", 0.5348, 0.5649, 0.7907], ["O", 0.3752, 0.3617, 0.4518], ["O", 0.0804, 0.7506, 0.7304], ["O", 0.7975, 0.858, 0.8775], ["O", 0.8085, 0.6071, 0.9505], ["O", 0.9982, 0.0417, 0.4873], ["Mg", 0.5717, 0.051, 0.5304], ["O", 0.9706, 0.4155, 0.8858], ["O", 0.0978, 0.1013, 0.5875], ["O", 0.7205, 0.729, 0.4803], ["O", 0.004, 0.8681, 0.8139], ["O", 0.8685, 0.8791, 0.449], ["O", 0.9573, 0.5078, 0.6994], ["O", 0.615, 0.1072, 0.9845], ["O", 0.9582, 0.5715, 0.8083], ["Mg", 0.8349, 0.3245, 0.9156], ["Mg", 0.6935, 0.9956, 0.7699], ["O", 0.3419, 0.9926, 0.9506], ["Mg", 0.18, 0.1465, 0.7976], ["O", 0.5224, 0.2521, 0.5385], ["O", 0.9521, 0.5968, 0.6285], ["O", 0.7054, 0.3852, 0.8749], ["Mg", 0.2327, 0.1734, 0.6239], ["O", 0.6183, 0.6047, 0.9922], ["P", 0.343, 0.128, 0.7144], ["O", 0.2412, 0.8471, 0.8852], ["Mg", 0.9675, 0.8757, 0.7512], ["Mg", 0.7089, 0.2224, 0.8423], ["Mg", 0.9134, 0.0628, 0.9369], ["O", 0.5726, 0.1109, 0.5953], ["O", 0.5864, 0.2389, 0.7908], ["O", 0.5492, 0.9191, 0.8972], ["O", 0.9566, 0.7774, 0.5412], ["O", 0.5287, 0.5036, 0.4842], ["O", 0.2945, 0.7614, 0.7939], ["O", 0.0492, 0.4955, 0.5472], ["O", 0.6304, 0.1289, 0.4444], ["Mg", 0.0744, 0.1797, 0.7088], ["Mg", 0.7567, 0.3751, 0.5849], ["O", 0.4479, 0.0681, 0.7396], ["O", 0.027, 0.1535, 0.8311], ["O", 0.2453, 0.5292, 0.8578], ["Mg", 0.7213, 0.0081, 0.6025], ["Mg", 0.928, 0.1905, 0.7793], ["Mg", 0.8306, 0.4735, 0.8357], ["Mg", 0.3576, 0.6037, 0.8127], ["Mg", 0.9085, 0.3977, 0.5176], ["Mg", 0.4131, 0.3835, 0.5166], ["O", 0.3024, 0.0177, 0.8277], ["O", 0.4637, 0.2527, 0.9559], ["O", 0.8622, 0.0812, 0.6321], ["O", 0.4641, 0.6975, 0.8661], ["Mg", 0.4386, 0.1504, 0.8164], ["O", 0.8827, 0.2683, 0.5615], ["Mg", 0.821, 0.8552, 0.5154], ["Mg", 0.2442, 0.9175, 0.6908], ["Mg", 0.5798, 0.529, 0.8504], ["O", 0.636, 0.3764, 0.7276]]}, "definitions": "The barrier for holes is the channel's valence edge less the insulator's, and that for electrons is the insulator's conduction edge less the channel's. By our own rule, the glass's valence edge passes over one filled level for every 20 anions, which in oxides usually puts it 0.2 to 0.7 eV under the highest, and with nitrogen can put it further. Its conduction edge passes over up to as many empty levels that are spread over fewer than ten atoms.", "run_times": ["r²SCAN and HSE06 on the channel's crystal in our DFT code (8 atoms): 26 s on 16 vCPUs (Intel Xeon).", "melt, quench and vibrations of the glass with PET-MAD, 6 runs (129 atoms): 1,423 to 2,950 s each on 4 vCPUs (AMD EPYC, Intel Xeon).", "r²SCAN relaxation of the glass in our DFT code, 6 runs (129 atoms): 160 to 413 s each on 16 vCPUs (Intel Xeon).", "levels of the glass in our DFT code, once with HSE06 and twice with dielectric-dependent PBE0, 6 runs (129 atoms): 601 to 779 s each on 16 vCPUs (Intel Xeon).", "melt and quench of the insulator on the channel with PET-MAD, 10 runs (243 atoms): 564 to 1,978 s each on 16 vCPUs (AMD EPYC, Intel Xeon).", "r²SCAN relaxation of the stack in our DFT code, 10 runs (243 atoms): 98 to 463 s each on 16 vCPUs (AMD EPYC, Intel Xeon)."]}